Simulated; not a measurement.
{"formula": "CaPdF4", "space_group": "I4/mcm", "property": "Seebeck coefficient against doping and temperature", "of": {"carriers": "electrons"}, "method": {"name": "Boltzmann equation at a constant relaxation time, on r²SCAN's bands with spin–orbit coupling", "program": "The DFT code and BoltzTraP2 26.3.1"}, "notes": ["BoltzTraP2 interpolated the bands from 76 k-points that symmetry leaves distinct, and misses further points near the edges by about 1 meV.", "Each mass is that of one parabolic band with as many electrons and the same conductivity or Seebeck coefficient. Those are of the electrons alone, and count the undoped crystal's own among them.", "The values without an axis are for grains of all orientations side by side.", "While one sign of carrier conducts, the coefficient depends on how the relaxation time changes with energy, and not on its length. The second set of values has scattering in proportion to the density of states, which in doped crystals missed measurements by more, nearly always falling short, and sometimes had the wrong sign.", "Doping only moves the Fermi level in the static crystal's bands, which is crude at 10²¹ per cm³. Phonon drag and polarons are left out, and whether the crystal can be so doped or so heated isn't calculated.", "The remaining notes are on the crystal's structure and ground state.", "In our tests on compounds of Rh, Ir, Pd, Pt or Au with oxygen or a halogen, the gap in r²SCAN was typically 30 to 50% narrower than HSE06's, which may itself be too wide."], "caution": "Some of these results are doubtful; see the notes after them.", "values": {"net_doping_per_cm3": [1e+18, 1e+19, 1e+20, 1e+21], "seebeck_coefficient_microvolt_per_K": {"300 K": [-668, -470, -276, -112], "600 K": [-762, -563, -366, -179], "900 K": [-789, -608, -410, -215]}, "seebeck_coefficient_with_scattering_by_density_of_states_microvolt_per_K": {"300 K": [-608, -410, -217, -57], "600 K": [-697, -498, -302, -116], "900 K": [-740, -551, -353, -160]}, "seebeck_coefficient_by_axis_microvolt_per_K": {"a": {"300 K": [-668, -470, -275, -110], "600 K": [-760, -562, -365, -177], "900 K": [-788, -607, -409, -215]}, "c": {"300 K": [-669, -471, -276, -113], "600 K": [-762, -564, -367, -179], "900 K": [-790, -608, -410, -215]}}, "conductivity_over_relaxation_time_1e18_per_ohm_m_s": {"300 K": [0.013, 0.13, 1.3, 12], "600 K": [0.011, 0.11, 1.0, 9.5], "900 K": [0.0088, 0.08, 0.79, 7.3]}, "conductivity_over_relaxation_time_by_axis_1e18_per_ohm_m_s": {"a": {"300 K": [0.0079, 0.078, 0.77, 6.8], "600 K": [0.0061, 0.061, 0.6, 5.4], "900 K": [0.005, 0.046, 0.46, 4.2]}, "c": {"300 K": [0.025, 0.25, 2.5, 22], "600 K": [0.02, 0.2, 1.9, 18], "900 K": [0.016, 0.15, 1.5, 14]}}, "undoped_seebeck_coefficient_microvolt_per_K": {"900 K": -792}, "undoped_seebeck_coefficient_with_scattering_by_density_of_states_microvolt_per_K": {"900 K": -828}, "undoped_seebeck_coefficient_by_axis_microvolt_per_K": {"a": {"900 K": -788}, "c": {"900 K": -795}}, "undoped_conductivity_over_relaxation_time_1e18_per_ohm_m_s": {"900 K": 0.0026}, "undoped_conductivity_over_relaxation_time_by_axis_1e18_per_ohm_m_s": {"a": {"900 K": 0.0015}, "c": {"900 K": 0.0049}}, "undoped_carriers_of_each_sign_per_cm3": {"900 K": 3.1e+17}, "fermi_level_above_the_conduction_band_bottom_eV": {"300 K": [-0.14, -0.08, -0.01, 0.08], "600 K": [-0.34, -0.22, -0.1, 0.04], "900 K": [-0.56, -0.39, -0.21, -0.02]}, "conductivity_mass_in_electron_masses": {"300 K": [2.1, 2.1, 2.1, 2.4], "600 K": [2.7, 2.7, 2.7, 3.0], "900 K": [3.5, 3.5, 3.5, 3.9]}, "seebeck_mass_in_electron_masses": {"300 K": [3.9, 3.9, 3.9, 4.1], "600 K": [4.0, 4.0, 4.0, 4.0], "900 K": [3.8, 3.8, 3.7, 3.6]}, "highest_power_factor_over_relaxation_time_1e10_W_per_m_K2_s": {"300 K": 15, "600 K": 30, "900 K": 34}, "doping_at_that_power_factor_per_cm3": {"300 K": 6e+20, "600 K": 1e+21, "900 K": 1e+21}, "seebeck_coefficient_at_that_power_factor_microvolt_per_K": {"300 K": -139, "600 K": -179, "900 K": -215}, "gap_of_these_bands_eV": 1.45}, "structure": {"cell": {"a": 5.529, "c": 10.53}, "sites": [["Ca", "4a", 0, 0, 0.25], ["Pd", "4d", 0, 0.5, 0], ["F", "16l", 0.1766, 0.6766, 0.136]], "relaxed_in": "r²SCAN", "starting_structure": "a calculated one from the Materials Project"}, "ground_state": {"method": "r²SCAN", "program": "dft", "energy_above_hull_meV_per_atom": 8, "magnetic_order": "none"}, "notes_on_the_results": {"notes": ["The undoped crystal's own electrons and holes change the coefficient by 10 μV/K or more up to 10¹⁸ per cm³ at 900 K, and the second set's often at heavier doping and lower temperature too. Those values hang on the gap, and on giving electrons and holes the same relaxation time. r²SCAN usually makes a gap too narrow. HSE06 gives these bands a gap of 3.42 eV.", "The bands have a gap of 1.45 eV, against a gap of 1.48 eV without spin–orbit coupling.", "Within 0.3 eV of their bottom, the conduction bands have minima at the zone-boundary point k = (0.5, 0.5, 0) (2 valleys) and at Γ (one valley, 0.19 eV higher). Here k is in the reciprocal axes of the conventional cell. Valleys with a barrier of under 15 meV between them count as one.", "The undoped values hang on the gap, and the coefficient above all on the assumption that electrons and holes have the same relaxation time. At 300 and 600 K the gap is too wide for the sums to give them.", "The highest power factor is sought among the dopings of 10¹⁷ to 10²¹ per cm³ that give the coefficient the carriers' own sign, and leave the Fermi level within 0.5 eV of the gap. At 600 and 900 K it is still rising at one of those limits.", "The remaining notes are on the crystal's structure and ground state.", "Learned potentials relaxed some other structures of this formula and put them higher, and DFT didn't calculate them, so one may still be lower."], "on_the_method": {"known_error": "In our only tests with gaps over 1 eV in r²SCAN, on three oxides and TiCoSb, whose gaps reach 2.2 eV, it fell short of all 14 measured coefficients, typically by a third."}}, "run_times": {"this_property": ["r²SCAN+SOC single point with band energies, 2 runs (12 atoms, 75 k-points): 11 s (bands at 30 k-points) and 16 s (bands at 74 k-points) on 16 vCPUs (AMD EPYC).", "BoltzTraP2, band interpolation and Boltzmann transport (12 atoms, 10 bands, 76 irreducible k-points): 5 s on 4 vCPUs (Intel Xeon).", "BoltzTraP2, band interpolation and search for valleys (12 atoms, 10 bands, 76 irreducible k-points): 2 s on 4 vCPUs (Intel Xeon).", "Together these used 7.7 vCPU-minutes."]}}